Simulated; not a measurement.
{"formula": "CuAuGa2Te4", "space_group": "I-4", "property": "band gap", "method": {"name": "HSE06, without phonons or spin–orbit coupling, but for the values that name the coupling", "program": "dft", "known_error": "In our tests on 80 compounds of Cu or Ag, HSE06 missed the measured gap by 0.35 eV on average, and was usually too narrow."}, "notes": ["The change that spin–orbit coupling makes to the gap is from HSE06 made self-consistent with it.", "The remaining notes are on the crystal's structure and ground state.", "The ground state's two gaps alone don't show whether spin–orbit coupling has inverted the bands."], "structure": {"cell": {"a": 6.107, "c": 12.09}, "sites": [["Cu", "2a", 0, 0, 0], ["Au", "2c", 0, 0.5, 0.25], ["Ga", "2b", 0, 0, 0.5], ["Ga", "2d", 0, 0.5, 0.75], ["Te", "8g", 0.2388, 0.2494, 0.8797]], "relaxed_in": "r²SCAN+rVV10", "starting_structure": "a calculated one from the Open Quantum Materials Database"}, "values": {"band_gap_eV": 0.92, "gap_type": "direct", "valence_top_at": "Γ", "conduction_bottom_at": "Γ", "least_direct_gap_eV": 0.92, "band_gap_with_spin_orbit_eV": 0.66, "least_direct_gap_with_spin_orbit_eV": 0.66}, "ground_state": {"method": "r²SCAN+rVV10", "program": "dft", "energy_above_hull_meV_per_atom": 22, "band_gap_eV": 0.37, "band_gap_with_spin_orbit_eV": 0.19, "magnetic_order": "none"}, "run_times": {"this_property": ["HSE06 single point with band energies (8 atoms, 75 k-points, bands at 2 k-points): 39 s on 16 vCPUs (AMD EPYC).", "HSE06 single point (8 atoms, 75 k-points): 55 s on 16 vCPUs (AMD EPYC).", "HSE06+SOC single point (8 atoms, 75 k-points): 3.2 min on 16 vCPUs (AMD EPYC).", "HSE06+SOC single point with band energies (8 atoms, 75 k-points, bands at 3 k-points): 3.9 min on 32 vCPUs (AMD EPYC).", "Together these used 3.3 vCPU-hours."]}}